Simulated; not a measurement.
{"formula": "Rb3KAu2Sb2", "space_group": "Pm", "property": "Bader charges", "method": {"name": "r²SCAN+rVV10, with Bader's analysis of the density", "program": "our DFT code", "known_error": "In our tests on over 100 crystals, our DFT code's and VASP's mean charges of an element differed by 0.01 e in the median, and by about 0.3 e at most, in perchlorates, where our DFT code's match a calculation with all the electrons."}, "notes": ["A Bader charge is not an oxidation state: in a salt it's usually smaller, and in an alloy it also counts how the atoms share the space.", "Our own script averages the atoms' charges, and gives any maximum of the density on a bond between two like atoms of a non-metal or metalloid to those atoms.", "The values leave out spin–orbit coupling.", "The remaining notes are on the crystal's structure and ground state.", "The gap in r²SCAN+rVV10 is typically 20 to 30% too narrow, by our tests."], "structure": {"cell": {"a": 6.488, "b": 6.695, "c": 6.891, "beta": 107.61}, "sites": [["Rb", "1a", 0, 0, 0], ["Rb", "1a", 0.3498, 0, 0.6753], ["Rb", "1b", 0.0325, 0.5, 0.3111], ["K", "1b", 0.6866, 0.5, 0.6359], ["Au", "2c", 0.5139, 0.2517, 0.1619], ["Sb", "1a", 0.7675, 0, 0.4255], ["Sb", "1b", 0.2692, 0.5, 0.8866]], "relaxed_in": "r²SCAN+rVV10", "starting_structure": "a calculated one from the Open Quantum Materials Database"}, "values": {"mean_charges_e": {"Rb": 0.74, "K": 0.76, "Au": -0.71, "Sb": -0.78}, "mean_basin_volumes_Å3": {"Rb": 30.5, "K": 24.6, "Au": 36.4, "Sb": 48.1}}, "ground_state": {"method": "r²SCAN+rVV10", "program": "our DFT code", "energy_above_hull_meV_per_atom": 3, "magnetic_order": "none"}, "run_times": {"this_property": ["Our DFT code, r²SCAN+rVV10 single point with Bader charges (8 atoms, 150 k-points): 66 s on 4 vCPUs (Intel Xeon)."]}}